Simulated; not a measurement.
{"formula": "LuPdSn", "space_group": "P-62m", "property": "plasma frequency and Fermi velocity", "method": {"name": "r²SCAN", "program": "The DFT code and BoltzTraP2 26.3.1", "known_error": "In our tests on 28 metals, its plasma frequencies missed the measured ones by 13% in the median and were mostly too high, most of all in the magnets Fe and FeSn, at 1.7 and 2.6 times the measured."}, "notes": ["BoltzTraP2 interpolated the bands from 260 irreducible k-points. The sums over the Fermi surface are at 300 K, without spin–orbit coupling. The plasma frequency is Drude's, unscreened. All electrons are taken to have one mean free path λ, which isn't calculated. Correlations that make electrons heavier are left out."], "values": {"plasma_frequency_eV": 3.53, "rms_fermi_velocity_1e5_m_per_s": 5.03, "resistivity_times_mean_free_path_1e-16_ohm_m2": 20.8, "lowest_plasma_frequency_eV": 2.66, "highest_plasma_frequency_eV": 4.83, "resistivity_times_mean_free_path_along_best_axis_1e-16_ohm_m2": 11.1, "resistivity_times_mean_free_path_along_worst_axis_1e-16_ohm_m2": 37.3}, "structure": {"cell": {"a": 7.462, "c": 3.885}, "sites": [["Lu", "3f", 0.4036, 0, 0], ["Pd", "1a", 0, 0, 0], ["Pd", "2d", "1/3", "2/3", 0.5], ["Sn", "3g", 0.7379, 0, 0.5]], "relaxed_in": "r²SCAN", "starting_structure": "a calculated one from the Materials Project"}, "ground_state": {"method": "r²SCAN", "program": "dft", "energy_above_hull_meV_per_atom": 0, "magnetic_order": "none"}, "notes_on_the_results": {"notes": ["The plasma frequency is 2.66 eV in the ab plane and 4.83 along c, with a root mean square of 3.53. On their own k-mesh, these sums have 0.39 states per eV and atom at the Fermi level.", "The resistivity times λ is 37.3 × 10⁻¹⁶ Ω m² in the ab plane and 11.1 along c, with a harmonic mean of 20.8."]}, "run_times": {"this_property": ["r²SCAN single point with band energies, 2 runs (9 atoms, 270 k-points): 34 s (bands at 56 k-points) and 48 s (bands at 108 k-points) on 4 vCPUs (AMD EPYC).", "r²SCAN single point with band energies, 3 runs (9 atoms, 270 k-points): from 26 s (bands at 260 k-points) to 31 s (bands at 320 k-points) on 16 vCPUs (AMD EPYC), summing to 85 s.", "BoltzTraP2, band interpolation and Boltzmann transport, 3 runs (9 atoms, 5 bands): from 4 s (56 irreducible k-points) to 5 s (260 irreducible k-points) on 4 vCPUs, summing to 13 s.", "Together these used 29 vCPU-minutes."]}}